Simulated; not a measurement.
{"formula": "ScSbTe3", "space_group": "Pnma", "property": "infrared spectrum", "method": {"name": "r²SCAN+rVV10, from the harmonic vibrations at Γ and the Born charges, with the response to a field in r²SCAN", "program": "dft", "known_error": "In our tests of r²SCAN on 200 measured infrared and Raman lines of 41 crystals, half of the frequencies were within 1.6% and nine in ten within 7%, soft ones worst, but no intensity was compared with a measurement."}, "notes": ["By symmetry, the optical modes are 10Ag + 5B1g + 10B2g + 5B3g, seen in Raman spectra alone; 9B1u + 4B2u + 9B3u, seen in infrared spectra alone; and 5Au, seen in neither.", "Only a few kinds of bond are examined in naming a mode's motion, so it may also stretch others.", "The lines are at their harmonic, transverse frequencies. Stability away from Γ wasn't calculated. Intensities are areas, averaged over directions and for a mole of the formula as it's written. A relative one has the largest as 100, and is null where symmetry forbids the line. Brackets give the direction of the field that is absorbed. Only the main shares of the kinetic energy are given.", "The values leave out spin–orbit coupling.", "The remaining notes are on the crystal's structure and ground state.", "Without spin–orbit coupling, a narrow gap in r²SCAN+rVV10 of a compound of Sb, Te, Hg or Tl can be too wide as well as too narrow.", "With spin–orbit coupling a gap in r²SCAN+rVV10 is usually too narrow, so it needn't be nearer the real one than the gap without."], "caution": "The crystal's structure or ground state is in some doubt; see the notes after the results.", "structure": {"cell": {"a": 10.54, "b": 4.187, "c": 14.708}, "sites": [["Sc", "4c", 0.1518, 0.25, 0.0357], ["Sb", "4c", 0.047, 0.25, 0.6447], ["Te", "4c", 0.1666, 0.25, 0.4688], ["Te", "4c", 0.2885, 0.25, 0.2102], ["Te", "4c", 0.4944, 0.25, 0.6212]], "relaxed_in": "r²SCAN+rVV10", "starting_structure": "a calculated one from the Alexandria database"}, "values": {"infrared_active_lines": 22, "strongest_line_cm-1": 172, "its_intensity_km_per_mol": 471, "total_intensity_km_per_mol": 1696, "highest_polar_longitudinal_frequency_cm-1": 258, "lines": [{"frequency_cm-1": 22, "symmetry": "B1u (∥ c)", "relative_intensity": 0, "raman_active": false, "kinetic_energy": "Te 66%, Sb 27%"}, {"frequency_cm-1": 24, "symmetry": "Au", "relative_intensity": null, "raman_active": false, "kinetic_energy": "Te 67%, Sb 27%"}, {"frequency_cm-1": 29, "symmetry": "B3u (∥ a)", "relative_intensity": 0, "raman_active": false, "kinetic_energy": "Sb 56%, Te 44%"}, {"frequency_cm-1": 33, "symmetry": "B1u (∥ c)", "relative_intensity": 13, "raman_active": false, "kinetic_energy": "Te 61%, Sb 31%"}, {"frequency_cm-1": 41, "symmetry": "B1g", "relative_intensity": null, "raman_active": true, "kinetic_energy": "Sb 52%, Te 47%"}, {"frequency_cm-1": 44, "symmetry": "B3g", "relative_intensity": null, "raman_active": true, "kinetic_energy": "Sb 58%, Te 42%"}, {"frequency_cm-1": 44, "symmetry": "Ag", "relative_intensity": null, "raman_active": true, "kinetic_energy": "Te 50%, Sb 48%"}, {"frequency_cm-1": 46, "symmetry": "B2g", "relative_intensity": null, "raman_active": true, "kinetic_energy": "Te 62%, Sb 34%"}, {"frequency_cm-1": 49, "symmetry": "Ag", "relative_intensity": null, "raman_active": true, "kinetic_energy": "Te 51%, Sb 48%"}, {"frequency_cm-1": 52, "symmetry": "B2g", "relative_intensity": null, "raman_active": true, "kinetic_energy": "Te 53%, Sb 47%"}, {"frequency_cm-1": 53, "symmetry": "Au", "relative_intensity": null, "raman_active": false, "kinetic_energy": "Te 61%, Sb 29%"}, {"frequency_cm-1": 54, "symmetry": "B3u (∥ a)", "relative_intensity": 3, "raman_active": false, "kinetic_energy": "Te 84%, Sc 15%"}, {"frequency_cm-1": 55, "symmetry": "B2g", "relative_intensity": null, "raman_active": true, "kinetic_energy": "Te 73%, Sb 18%"}, {"frequency_cm-1": 57, "symmetry": "B2u (∥ b)", "relative_intensity": 4, "raman_active": false, "kinetic_energy": "Te 56%, Sb 35%"}, {"frequency_cm-1": 63, "symmetry": "B1g", "relative_intensity": null, "raman_active": true, "kinetic_energy": "Te 80%"}, {"frequency_cm-1": 63, "symmetry": "Ag", "relative_intensity": null, "raman_active": true, "kinetic_energy": "Te 83%, Sc 15%"}, {"frequency_cm-1": 63, "symmetry": "B3g", "relative_intensity": null, "raman_active": true, "kinetic_energy": "Te 85%"}, {"frequency_cm-1": 75, "symmetry": "B3u (∥ a)", "relative_intensity": 1, "raman_active": false, "kinetic_energy": "Te 70%, Sb 24%"}, {"frequency_cm-1": 79, "symmetry": "B1u (∥ c)", "relative_intensity": 0, "raman_active": false, "kinetic_energy": "Te 71%, Sb 22%"}, {"frequency_cm-1": 85, "symmetry": "Ag", "relative_intensity": null, "raman_active": true, "kinetic_energy": "Te 86%"}, {"frequency_cm-1": 87, "symmetry": "B2u (∥ b)", "relative_intensity": 4, "raman_active": false, "kinetic_energy": "Te 99%"}, {"frequency_cm-1": 88, "symmetry": "Au", "relative_intensity": null, "raman_active": false, "kinetic_energy": "Te 98%"}, {"frequency_cm-1": 90, "symmetry": "B2g", "relative_intensity": null, "raman_active": true, "kinetic_energy": "Te 91%"}, {"frequency_cm-1": 91, "symmetry": "B1g", "relative_intensity": null, "raman_active": true, "kinetic_energy": "Te 97%"}, {"frequency_cm-1": 92, "symmetry": "B3g", "relative_intensity": null, "raman_active": true, "kinetic_energy": "Te 98%"}, {"frequency_cm-1": 99, "symmetry": "Ag", "relative_intensity": null, "raman_active": true, "kinetic_energy": "Te 98%"}, {"frequency_cm-1": 100, "symmetry": "B3u (∥ a)", "relative_intensity": 0, "raman_active": false, "kinetic_energy": "Te 99%"}, {"frequency_cm-1": 104, "symmetry": "B2g", "relative_intensity": null, "raman_active": true, "kinetic_energy": "Te 98%"}, {"frequency_cm-1": 108, "symmetry": "B1u (∥ c)", "relative_intensity": 5, "raman_active": false, "kinetic_energy": "Te 98%"}, {"frequency_cm-1": 115, "symmetry": "B1u (∥ c)", "relative_intensity": 0, "raman_active": false, "kinetic_energy": "Te 99%"}, {"frequency_cm-1": 117, "symmetry": "B3u (∥ a)", "relative_intensity": 0, "raman_active": false, "kinetic_energy": "Te 97%"}, {"frequency_cm-1": 126, "symmetry": "B2g", "relative_intensity": null, "raman_active": true, "kinetic_energy": "Te 99%"}, {"frequency_cm-1": 129, "symmetry": "Ag", "relative_intensity": null, "raman_active": true, "kinetic_energy": "Te 99%"}, {"frequency_cm-1": 132, "symmetry": "B2u (∥ b)", "relative_intensity": 54, "raman_active": false, "kinetic_energy": "Te 56%, Sb 42%", "motion": "stretches Sb–Te"}, {"frequency_cm-1": 132, "symmetry": "Au", "relative_intensity": null, "raman_active": false, "kinetic_energy": "Te 56%, Sb 43%", "motion": "stretches Sb–Te"}, {"frequency_cm-1": 133, "symmetry": "B3g", "relative_intensity": null, "raman_active": true, "kinetic_energy": "Te 60%, Sb 39%", "motion": "stretches Sb–Te"}, {"frequency_cm-1": 134, "symmetry": "B1g", "relative_intensity": null, "raman_active": true, "kinetic_energy": "Te 62%, Sb 38%", "motion": "stretches Sb–Te"}, {"frequency_cm-1": 140, "symmetry": "B3u (∥ a)", "relative_intensity": 0, "raman_active": false, "kinetic_energy": "Te 59%, Sb 39%", "motion": "stretches Sb–Te"}, {"frequency_cm-1": 141, "symmetry": "Ag", "relative_intensity": null, "raman_active": true, "kinetic_energy": "Te 57%, Sb 40%", "motion": "stretches Sb–Te"}, {"frequency_cm-1": 142, "symmetry": "B1u (∥ c)", "relative_intensity": 21, "raman_active": false, "kinetic_energy": "Te 59%, Sb 40%", "motion": "stretches Sb–Te"}, {"frequency_cm-1": 150, "symmetry": "B2g", "relative_intensity": null, "raman_active": true, "kinetic_energy": "Te 52%, Sb 47%", "motion": "stretches Sb–Te"}, {"frequency_cm-1": 167, "symmetry": "B3u (∥ a)", "relative_intensity": 41, "raman_active": false, "kinetic_energy": "Sb 46%, Te 43%", "motion": "stretches Sb–Te"}, {"frequency_cm-1": 167, "symmetry": "Ag", "relative_intensity": null, "raman_active": true, "kinetic_energy": "Te 50%, Sb 45%", "motion": "stretches Sb–Te"}, {"frequency_cm-1": 168, "symmetry": "B1u (∥ c)", "relative_intensity": 0, "raman_active": false, "kinetic_energy": "Sb 46%, Te 42%", "motion": "stretches Sb–Te"}, {"frequency_cm-1": 170, "symmetry": "B2g", "relative_intensity": null, "raman_active": true, "kinetic_energy": "Te 48%, Sb 45%", "motion": "stretches Sb–Te"}, {"frequency_cm-1": 172, "symmetry": "Au", "relative_intensity": null, "raman_active": false, "kinetic_energy": "Sc 82%, Te 18%", "motion": "stretches Sc–Te"}, {"frequency_cm-1": 172, "symmetry": "B2u (∥ b)", "relative_intensity": 100, "raman_active": false, "kinetic_energy": "Sc 80%, Te 19%", "motion": "stretches Sc–Te"}, {"frequency_cm-1": 174, "symmetry": "B3g", "relative_intensity": null, "raman_active": true, "kinetic_energy": "Sc 85%", "motion": "stretches Sc–Te"}, {"frequency_cm-1": 175, "symmetry": "B1g", "relative_intensity": null, "raman_active": true, "kinetic_energy": "Sc 84%", "motion": "stretches Sc–Te"}, {"frequency_cm-1": 204, "symmetry": "B3u (∥ a)", "relative_intensity": 78, "raman_active": false, "kinetic_energy": "Sc 74%, Te 18%", "motion": "stretches Sc–Te"}, {"frequency_cm-1": 204, "symmetry": "B1u (∥ c)", "relative_intensity": 4, "raman_active": false, "kinetic_energy": "Sc 73%, Te 19%", "motion": "stretches Sc–Te"}, {"frequency_cm-1": 211, "symmetry": "B2g", "relative_intensity": null, "raman_active": true, "kinetic_energy": "Sc 79%", "motion": "stretches Sc–Te"}, {"frequency_cm-1": 211, "symmetry": "Ag", "relative_intensity": null, "raman_active": true, "kinetic_energy": "Sc 79%, Te 16%", "motion": "stretches Sc–Te"}, {"frequency_cm-1": 236, "symmetry": "Ag", "relative_intensity": null, "raman_active": true, "kinetic_energy": "Sc 88%", "motion": "stretches Sc–Te"}, {"frequency_cm-1": 242, "symmetry": "B2g", "relative_intensity": null, "raman_active": true, "kinetic_energy": "Sc 90%", "motion": "stretches Sc–Te"}, {"frequency_cm-1": 251, "symmetry": "B1u (∥ c)", "relative_intensity": 26, "raman_active": false, "kinetic_energy": "Sc 84%, Te 15%", "motion": "stretches Sc–Te"}, {"frequency_cm-1": 255, "symmetry": "B3u (∥ a)", "relative_intensity": 3, "raman_active": false, "kinetic_energy": "Sc 81%, Te 16%", "motion": "stretches Sc–Te"}]}, "ground_state": {"method": "r²SCAN+rVV10", "program": "dft", "energy_above_hull_meV_per_atom": 21, "magnetic_order": "none"}, "notes_on_the_results": {"notes": ["The Born charges, as means over directions and each element's atoms, are 3.51 for Sc, 3.48 for Sb and −2.33 for Te. A line's dipole needn't follow from the mean Born charges, since their principal values run from 1.41 to 4.71 for Sc, from 1.82 to 4.34 for Sb and from −3.18 to −0.70 for Te.", "The remaining notes are on the crystal's structure and ground state.", "The ground state's band edges weren't searched for again with spin–orbit coupling, so its gap with that may be too wide."]}, "run_times": {"this_property": ["r²SCAN+rVV10 finite-difference Γ-point phonons with their ground state, 2 runs (20 atoms): 5.6 min (48 k-points) and 9.7 min (144 k-points) on 16 vCPUs (AMD EPYC).", "r²SCAN DFPT permittivity and Born charges with their ground state (20 atoms, 48 k-points, 180-point k-mesh for the density and further k-points of its own for the field's response): 9.1 min on 16 vCPUs (AMD EPYC).", "Together these used 6.5 vCPU-hours."]}}